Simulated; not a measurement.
{"formula": "In2Se3", "space_group": "Imm2", "property": "point defect", "of": {"defect": "Br on Se's site", "site": ["Se", "2a", 0, 0, 0.2767]}, "method": {"name": "r²SCAN+rVV10 supercell at one k-point, searched from several starting structures in PBEsol, corrected for its size, and set against HSE06's band edges", "program": "VASP 6.6.1, with our DFT code for the band edges and the permittivity, and pydefect 0.10.1 for the correction"}, "notes": ["Charges from +1 to −1 were calculated, in a supercell of 50 atoms whose images lie 12.3 Å apart. There, at one mean-value k-point, away from Γ, VASP relaxed twelve defect structures with PBEsol, and then, with r²SCAN+rVV10, the best at each charge that the defect held. A relaxation stops, often at its first step in the second functional, once it is predicted to gain under 4 meV more in the first or 8 meV in the second, and that gain is counted. One that runs out of steps may have up to 50 meV left. The size correction (after Kumagai and Oba) uses a static permittivity of 9.5 to 16.2 by axis. Of two sites it is on the one that is lowest at a charge of +1, by 0.56 eV in PBEsol. Its other charges were started only there, and on another site its levels may differ.", "Only the nearest neighbours are listed, so longer bonds may be left out."], "caution": "The crystal's structure or ground state is in some doubt; see the notes after the results.", "values": {"host_band_gap_eV": 1.13, "stable_charges": [1, 0], "transition_levels": [{"charges": "+1/0", "above_valence_band_eV": 1.12, "below_conduction_band_eV": 0.01, "kind": "shallow donor"}], "formation_energy_with_fermi_level_at_valence_band_top_eV": {"+1": -0.28, "0": 0.84, "-1": 2.35}, "formation_energy_with_fermi_level_in_mid_gap_eV": 0.29, "growth_for_these_energies": {"favours_the_defect": "most", "chemical_potentials_from_elements_at_0_K_eV": {"Br": -1.18, "Se": -0.57}, "in_equilibrium_with": ["solid In₁₁Se₁₆ (structure by analogy)", "solid InSeBr (structure by analogy)"]}}, "structure": {"cell": {"a": 4.084, "b": 12.31, "c": 5.777}, "sites": [["In", "4d", 0, 0.1584, 0], ["Se", "2a", 0, 0, 0.2767], ["Se", "4d", 0, 0.3473, 0.2102]], "relaxed_in": "r²SCAN+rVV10", "starting_structure": "a guess, made by putting other elements into another crystal's structure, and relaxing or resizing it with learned potentials"}, "ground_state": {"method": "r²SCAN+rVV10", "program": "our DFT code", "energy_above_hull_meV_per_atom": 14, "magnetic_order": "none"}, "notes_on_the_results": {"notes": ["Aligned by the mean electrostatic potential, HSE06's valence-band top lies 0.32 eV below r²SCAN+rVV10's, and its conduction-band bottom 0.19 eV above r²SCAN+rVV10's, whose gap is 0.62 eV with the supercell's settings. Unless it is said below, a deep level stays put while those edges move, so its depth changes by that edge's shift.", "The level (+1/0) is shallow: no deeper state of its electron was found by a search that began in PBEsol, and a hydrogen-like model with a calculated band mass of 0.15 free-electron masses binds it by roughly 0.015 eV. No negative state was found to be stable in the gap (though the crossing (+1/−1) lies only 0.18 eV inside the conduction band).", "At a charge of +1, it has 2 In at 2.66 Å, where Se had 2 In at 2.52 Å, and lies 0.3 Å off the site.", "At a charge of −1 it or the atoms near it can rearrange, but the best such structure that was found misses being stable by 0.38 eV where it comes nearest: it has 2 In at 2.74 to 3.02 Å and 2 Se at 3.31 Å, where Se had 2 In at 2.52 Å, and lies 0.8 Å off the site.", "Br₂ is taken as no richer than at 1000 K and 1 bar, and all else is at 0 K. With the Fermi level less than 0.28 eV above the valence-band top its energy is below zero, so it would form until it had pushed the Fermi level back.", "The remaining notes are on the crystal's structure and ground state.", "The crystal lies 14 meV per atom above another structure of this formula, one built by analogy with a form of In₂S₃, in space group I4_1/amd.", "Another structure of this formula, a measured one (COD 2106380) in space group P6_1, lies 10 meV per atom below the crystal.", "At its size, the gap in r²SCAN+rVV10 is typically 20 to 40% too narrow, by our tests, and can be under half the real one."], "on_the_method": {"known_error": "Twenty donors' levels were 0.15 eV from measured ones on average, but the seven deeper than 0.1 eV were 0.4 off and the worst 1.4; formation energies were 0.5 eV off for Schottky and Frenkel pairs, nearly all in halides, and a like calculation of neutral oxygen vacancies was 0.8 eV off."}}, "run_times": {"this_property": ["Our DFT code, r²SCAN single point, 2 runs (5 atoms): 4 s (64 k-points) and 12 s (243 k-points) on 4 vCPUs.", "Our DFT code, r²SCAN single point with band energies, 2 runs (5 atoms, 144 k-points): 8 s (bands at 8 k-points) and 21 s (bands at 163 k-points) on 4 vCPUs.", "Our DFT code, HSE06 single point with band energies (5 atoms, 135 k-points, bands at 1 k-point): 65 s on 16 vCPUs (Intel Xeon).", "Our DFT code, r²SCAN single point with band energies (5 atoms, 135 k-points, bands at 4 k-points): 9 s on 4 vCPUs (Intel Xeon).", "Our DFT code, r²SCAN DFPT Γ-point phonons, permittivity and Born charges with their ground state (5 atoms, 243 k-points, further k-points of its own for the field's response): 67 s on 16 vCPUs (Intel Xeon).", "pydefect, finite-size charge corrections, 14 runs: 2 to 3 s each on 4 vCPUs, summing to 35 s.", "Its runs, timed or not, include those on the perfect crystal, and any on an element, but not those behind its hull of competing phases."]}}